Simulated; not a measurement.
{"formula": "C20H36I2N4NiO2", "space_group": "P-1", "property": "relaxed structure and formation energy", "method": {"name": "r²SCAN+rVV10", "program": "dft", "known_error": "On molecular and organic crystals with hydrogen in our tests, none with a Hubbard U, it put 14 formation energies 0.1 eV per atom below their measured enthalpies, and made volumes 5% too small, on average. Its competing phases and elements may have used any of our builds. Put on one zero, their energies agreed within 0.13 meV per atom in nine of ten, but about one magnetic run in fifty ended in another state."}, "notes": ["The values with spin–orbit coupling rest on a further run, with no atom moved. All the others leave it out.", "The hull is built from a list of measured and predicted phases of these elements, in the same method. Most of those were relaxed by a learned potential and then loosely by DFT, which in a few left the potential's cell as it was.", "In our tests the cohesive energies of 22 transition metals missed by 0.4 eV per atom on average, and a compound carries its elements' errors in proportion.", "The formation energy leaves out zero-point energy, which matters with so much hydrogen.", "The cohesive energy is relative to free atoms, and not to free molecules.", "An organic compound can lie far above the hull and still keep, since its bonds change only over high barriers.", "The groups are judged by their atoms' distances, and leave out bonds to metals.", "A label such as N1 counts that element's sites, in the structure's order.", "Our list of phases has no other structure of this formula, so none was compared.", "In a crystal of molecules, the gap in r²SCAN+rVV10 was typically 35 to 45% narrower than by G₀W₀ in our tests."], "structure": {"cell": {"a": 8.153, "b": 8.681, "c": 9.336, "alpha": 72.49, "beta": 74.41, "gamma": 80.29}, "sites": [["N", "2i", 0.0053, 0.2606, 0.1358], ["N", "2i", 0.2333, 0.7225, 0.9248], ["H", "2i", 0.0421, 0.5274, 0.7785], ["H", "2i", 0.0853, 0.9825, 0.3289], ["H", "2i", 0.0944, 0.1335, 0.4155], ["H", "2i", 0.1583, 0.5299, 0.4169], ["H", "2i", 0.2349, 0.3064, 0.159], ["H", "2i", 0.2461, 0.1467, 0.0741], ["H", "2i", 0.2203, 0.7601, 0.2091], ["H", "2i", 0.2527, 0.766, 0.4846], ["H", "2i", 0.2654, 0.8948, 0.5951], ["H", "2i", 0.271, 0.3395, 0.3983], ["H", "2i", 0.353, 0.5077, 0.8549], ["H", "2i", 0.3797, 0.4901, 0.4194], ["H", "2i", 0.3849, 0.8818, 0.9433], ["H", "2i", 0.4114, 0.9607, 0.2461], ["H", "2i", 0.4119, 0.0905, 0.3568], ["H", "2i", 0.4459, 0.7241, 0.1923], ["H", "2i", 0.4543, 0.7972, 0.5019], ["H", "2i", 0.4872, 0.6872, 0.9306], ["Ni", "1a", 0, 0, 0], ["C", "2i", 0.0808, 0.8141, 0.9258], ["C", "2i", 0.0903, 0.6044, 0.8262], ["C", "2i", 0.1626, 0.0769, 0.323], ["C", "2i", 0.1733, 0.2009, 0.1668], ["C", "2i", 0.2412, 0.5931, 0.8649], ["C", "2i", 0.2813, 0.4693, 0.3686], ["C", "2i", 0.3384, 0.0003, 0.348], ["C", "2i", 0.3274, 0.8564, 0.4905], ["C", "2i", 0.3386, 0.696, 0.1565], ["C", "2i", 0.3705, 0.7519, 0.9826], ["O", "2i", 0.3249, 0.5267, 0.2053], ["I", "2i", 0.178, 0.1731, 0.7609]], "relaxed_in": "r²SCAN+rVV10", "before_relaxation": {"source": "a measured one from the Crystallography Open Database", "space_group": "P-1", "cell": {"a": 8.27, "b": 8.758, "c": 9.826, "alpha": 70.25, "beta": 75.66, "gamma": 82.21}, "sites": [["N", "2i", 0.0018, 0.2546, 0.1318], ["N", "2i", 0.2302, 0.7337, 0.9319], ["H", "2i", 0.0675, 0.5487, 0.788], ["H", "2i", 0.0959, 0.989, 0.3286], ["H", "2i", 0.1043, 0.1312, 0.3896], ["H", "2i", 0.1862, 0.5167, 0.4047], ["H", "2i", 0.2247, 0.2932, 0.1539], ["H", "2i", 0.2304, 0.1501, 0.0906], ["H", "2i", 0.2304, 0.7562, 0.1969], ["H", "2i", 0.2675, 0.7991, 0.4916], ["H", "2i", 0.2781, 0.9306, 0.5643], ["H", "2i", 0.2992, 0.3588, 0.4003], ["H", "2i", 0.3297, 0.5351, 0.8612], ["H", "2i", 0.3774, 0.5117, 0.4011], ["H", "2i", 0.3766, 0.883, 0.954], ["H", "2i", 0.388, 0.9762, 0.2599], ["H", "2i", 0.3899, 0.1083, 0.3343], ["H", "2i", 0.4246, 0.7402, 0.1856], ["H", "2i", 0.4423, 0.8494, 0.492], ["H", "2i", 0.4677, 0.7155, 0.9491], ["Ni", "1a", 0, 0, 0], ["C", "2i", 0.0816, 0.8192, 0.9297], ["C", "2i", 0.0968, 0.6168, 0.832], ["C", "2i", 0.1602, 0.0795, 0.316], ["C", "2i", 0.1667, 0.1998, 0.1634], ["C", "2i", 0.2396, 0.6094, 0.8716], ["C", "2i", 0.2954, 0.4754, 0.3666], ["C", "2i", 0.3293, 0.0185, 0.3393], ["C", "2i", 0.3293, 0.8876, 0.4849], ["C", "2i", 0.3352, 0.708, 0.155], ["C", "2i", 0.3638, 0.7667, 0.9891], ["O", "2i", 0.3303, 0.5337, 0.2077], ["I", "2i", 0.1747, 0.1846, 0.7707]]}}, "values": {"formation_energy_eV_per_atom": -0.169, "energy_above_hull_meV_per_atom": 157, "cohesive_energy_eV_per_atom": 4.34, "band_gap_eV": 2.07, "gap_is_direct": true, "least_direct_gap_eV": 2.07, "density_g_per_cm3": 1.86, "volume_Å3_per_atom": 9.29, "magnetic_order": "none", "formation_energy_with_spin_orbit_eV_per_atom": -0.169, "band_gap_with_spin_orbit_eV": 2.01, "least_direct_gap_with_spin_orbit_eV": 2.01, "covalent_groups_of_non_metals_per_formula_unit": {"C10H18N2O": 2}, "dimensions_of_bonding": 0, "is_polar": false, "nearest_neighbours_Å": {"H–C": 1.08, "N–C": 1.35, "C–O": 1.42, "Ni–C": 1.89, "Ni–I": 2.51}, "neighbours": {"N1 and N2": "3 C at 1.35 to 1.45 Å", "H1, H2, H3, H4, H5, H6, H7, H8, H9, H10, H11, H12, H13, H14, H15, H16, H17 and H18": "1 C at 1.08 to 1.10 Å", "Ni": "2 C at 1.89 Å (180° apart) and 2 I at 2.51 Å [NiC₂I₂ square]", "C1": "2 N at 1.35 and 1.36 Å (104° apart) and 1 Ni at 1.89 Å", "C2 and C5": "1 H at 1.08 Å, 1 C at 1.35 Å and 1 N at 1.38 Å (C–C–N 107°)", "C3 and C7": "2 H at 1.10 Å (105 to 106° apart) and 2 C at 1.52 Å (C–C–C 112°)", "C4 and C10": "2 H at 1.09 Å (108 to 109° apart), 1 N at 1.45 Å and 1 C at 1.51 to 1.52 Å (N–C–C 112 to 113°)", "C6": "3 H (1 at 1.09 and 2 at 1.10 Å) and 1 O at 1.42 Å", "C8": "3 H at 1.09 Å and 1 C at 1.52 Å", "C9": "2 H at 1.10 Å (108° apart), 1 O at 1.42 Å and 1 C at 1.51 Å (O–C–C 109°)", "O": "2 C at 1.42 Å (111° apart)", "I": "1 Ni at 2.51 Å"}, "lowest_mixture_of_other_formulas": [{"formula": "CH4", "space_group": "I-43m", "share_of_atoms": 0.346, "formation_energy_eV_per_atom": -0.258, "structure_is_from": "the Materials Project"}, {"formula": "C", "share_of_atoms": 0.238}, {"formula": "NH3·H2O", "space_group": "Pbca", "share_of_atoms": 0.215, "formation_energy_eV_per_atom": -0.675}, {"formula": "NH4I", "space_group": "P4/nmm", "share_of_atoms": 0.185, "formation_energy_eV_per_atom": -0.499, "structure_is_from": "the Materials Project"}, {"formula": "Ni", "share_of_atoms": 0.015}], "energy_above_that_mixture_meV_per_atom": 157}, "measured": ["Measured at 173 K: a = 8.270 Å, b = 8.758 Å, c = 9.826 Å, α = 70.25°, β = 75.66° and γ = 82.21° (Hameury et al., Organometallics, 2015; COD 4084558). The relaxed volume is 6.8% smaller. In the measured cell, the relaxed fractional coordinates put every atom but H within 0.27 Å of its measured place, and every H within 0.44 Å. A measured place of H is often rough, above all where it was found with X-rays, which hardly see H and put it too near the atom that it is bonded to."], "notes_on_the_results": {"notes": ["DFT reaches this structure both by itself and after a learned potential has taken the relaxation's first steps. No distortion of lower symmetry was looked for, except any that an order of spins or orbitals brings, so the crystal may be unstable against one.", "Its volume ends 7% smaller than in the measured structure from which it began. The calculation leaves out thermal and zero-point expansion.", "The strongest bonds, judged by their lengths, form separate NiC₂₀O₂N₄H₃₆I₂ groups, and the shortest contact between those is H–H at 2.20 Å. Between atoms other than H it is C–C at 3.28 Å.", "The formation energy is relative to N₂ molecules, H₂ molecules, ferromagnetic fcc Ni, graphite, O₂ molecules and solid I₂.", "No moments survive from a start with parallel spins.", "The band gap is direct, at the zone-boundary point k = (0, 0.5, 0.5). The conduction bands are as low at the zone-boundary point k = (0.5, 0.5, 0.5), to within 0.01 eV. Here k is in the reciprocal axes of the conventional cell."]}, "run_times": {"relaxation_and_ground_state": ["The learned potential PET-OMat, first guess at the structure, which DFT may not use (65 atoms): 18 s on 4 vCPUs (Intel Xeon).", "r²SCAN+rVV10 single point, 3 runs (65 atoms): from 6 s (12 k-points) to 24 s (18 k-points, spin-polarised) on 16 vCPUs (Intel Xeon), summing to 45 s.", "r²SCAN+rVV10 relaxation, 5 runs (65 atoms): from 10 s (18 k-points, 2 steps) to 46 s (18 k-points, 13 steps) on 16 vCPUs (Intel Xeon), summing to 2.3 min.", "r²SCAN+rVV10 single point with band energies, 3 runs (65 atoms, 18 k-points): from 22 s (bands at 45 k-points) to 46 s (bands at 98 k-points) on 16 vCPUs (Intel Xeon), summing to 90 s.", "r²SCAN+rVV10+SOC single point with band energies (65 atoms, 12 k-points, bands at 13 k-points): 19 s on 16 vCPUs (Intel Xeon).", "Together these used 80 vCPU-minutes."]}}